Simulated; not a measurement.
{"formula": "C14H24F4N4Ti", "space_group": "P-1", "property": "refractive index and optical absorption", "method": {"name": "r²SCAN+rVV10 by independent particles, moved to HSE06's gap, without excitons, local fields, phonons or spin–orbit coupling", "program": "dft", "known_error": "In our tests on three crystals of molecules or rare-gas atoms the refractive index was 6 to 9% too high, partly because their relaxed cells are denser than the measured ones."}, "notes": ["The onsets rest on HSE06's gap, which is too narrow in such crystals, and leave out excitons, which lower a real edge and so take back much of that error, or reverse it. In our two tests, that gap lay 0.3 and 0.4 eV above the measured edge of absorption.", "Coordinates of k are in the reciprocal axes of the conventional cell.", "The remaining notes are on the crystal's structure and ground state.", "In a crystal of molecules, the gap in r²SCAN+rVV10 was typically 35 to 45% narrower than by G₀W₀ in our tests."], "values": {"refractive_index_at_long_wavelengths": 1.69, "electronic_permittivity": 2.87, "refractive_index_at_589_nm": 1.73, "refractive_index_at_589_nm_by_polarisation": {"at 27° from c": 1.58, "at 23° from b": 1.79, "at 53° from a": 1.82}, "birefringence_at_long_wavelengths": 0.195, "birefringence_at_589_nm": 0.237, "abbe_number": 23, "onset_of_direct_absorption_at_1_per_μm_eV": 3.52, "onset_above_band_gap_eV": 0.01, "onset_of_direct_absorption_at_10_per_μm_eV": 3.55, "direct_absorption_at_589_nm_per_μm": 0, "efficiency_of_an_ideal_solar_cell_0.5_μm_thick_by_direct_absorption_percent": 1.2}, "structure": {"cell": {"a": 7.898, "b": 8.205, "c": 7.924, "alpha": 115.83, "beta": 98.64, "gamma": 113.68}, "sites": [["N", "2i", 0.353, 0.4898, 0.1859], ["N", "2i", 0.486, 0.3324, 0.2505], ["H", "2i", 0.0478, 0.2686, 0.6114], ["H", "2i", 0.059, 0.4013, 0.0548], ["H", "2i", 0.1167, 0.5323, 0.6892], ["H", "2i", 0.0915, 0.3531, 0.4444], ["H", "2i", 0.1878, 0.0854, 0.6548], ["H", "2i", 0.2222, 0.6759, 0.2504], ["H", "2i", 0.2359, 0.5763, 0.0077], ["H", "2i", 0.372, 0.0454, 0.2299], ["H", "2i", 0.4103, 0.1642, 0.8356], ["H", "2i", 0.3758, 0.0516, 0.576], ["H", "2i", 0.4054, 0.8736, 0.8212], ["H", "2i", 0.3886, 0.7451, 0.568], ["Ti", "1a", 0, 0, 0], ["C", "2i", 0.1418, 0.4036, 0.6042], ["C", "2i", 0.2089, 0.5389, 0.1209], ["C", "2i", 0.305, 0.3051, 0.172], ["C", "2i", 0.3493, 0.1572, 0.6976], ["C", "2i", 0.3555, 0.4717, 0.6907], ["C", "2i", 0.4408, 0.3707, 0.7313], ["C", "2i", 0.517, 0.1791, 0.2731], ["F", "2i", 0.049, 0.9573, 0.2084], ["F", "2i", 0.1222, 0.8555, 0.882]], "relaxed_in": "r²SCAN+rVV10", "starting_structure": "a measured one from the Crystallography Open Database"}, "ground_state": {"method": "r²SCAN+rVV10", "program": "dft", "energy_above_hull_meV_per_atom": 143, "magnetic_order": "none"}, "notes_on_the_results": {"notes": ["Every transition is moved up by 0.95 eV, which makes the least direct gap 3.52 eV, as in HSE06. That is also its band gap, to within 0.02 eV.", "The transition across r²SCAN+rVV10's least direct gap, at the zone-boundary point k = (0.5, 0, −0.5), is forbidden or nearly so: its Kane energy 2|p|²/m is under 0.01 eV. The first transition at that point whose mean Kane energy is 1 eV or more lies 2.92 eV higher. But absorption is strong just above that gap, so the transition across the least direct gap doesn't describe the edge.", "Some polarisation reaches 1 per μm at 3.52 eV, and each has done so by 4.57 eV. But they don't all reach it at once until 5.87 eV.", "Up to 11 eV, the mean ε₂, smoothed by 0.1 eV, has 8 peaks, of which the lowest in energy and the most prominent are 1.2 at 3.8 eV, 4.5 at 6.9 eV, 2.8 at 7.3 eV and 2.0 at 8.0 eV.", "The remaining notes are on the crystal's structure and ground state.", "Its volume ends 7% smaller than in the measured structure from which it began. The calculation leaves out thermal and zero-point expansion."]}, "run_times": {"this_property": ["HSE06 single point with band energies (47 atoms, 3×3×3 k-mesh, bands at 9 k-points): 24 s on 16 vCPUs (AMD EPYC).", "r²SCAN+rVV10 single point with independent-particle optics (47 atoms, 4×4×4 k-mesh, 178 bands, k·p interpolation between the k-points): 33 s on 16 vCPUs (AMD EPYC).", "r²SCAN+rVV10 single point with independent-particle optics (47 atoms, 4×4×4 k-mesh, 1 k-point for the optics, 68 empty bands): 36 s on 16 vCPUs (Intel Xeon).", "Together these used 25 vCPU-minutes."]}}